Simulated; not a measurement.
{"material": "amorphous Hf₀.₇Ga₀.₃O₁.₈₅ on SiGe₃", "family": "amorphous insulators on silicon, germanium and other cubic channels", "design": {"channel": "SiGe3", "host": "Hf", "guest": "Ga", "share": 0.3, "nitrogen": 0}, "what": "one periodic stack of amorphous Hf₀.₇Ga₀.₃O₁.₈₅ and SiGe₃(001), with two interfaces", "formula": "Ga14Hf32Ge64O101Si24", "method": "A stack is periodic, with two abrupt interfaces on SiGe₃(001), and has no native oxide, interlayer, hydrogen or fixed charge. The insulator has just enough extra anions to take the electrons of the faces' cut bonds. The channel is an unstrained, ordered cell of eight atoms, and not a random alloy. The insulator was melted and quenched between the faces by the learned potential PET-MAD, with every mass set to 25 u, under restraints that keep the channel whole, its back bonds free of anions, the anions apart and the film unpolarised. Then r²SCAN relaxed it for up to about eight steps at one k-point, with the channel's inner planes held, and lined up the two sides by the potentials at their atoms. The insulator's edges are medians over 6 cells of the glass alone, which PET-MAD quenched and r²SCAN relaxed. They are from PBE0 with 1/ε∞ of exact exchange, in one snapshot of PET-MAD's zero-point and 300 K vibrations. The channel's edges are HSE06's at r²SCAN's lattice, with the valence edge raised as spin–orbit coupling raises r²SCAN's. The code is our DFT code, but for the channel's lattice and spin–orbit shift and the glass's ε∞, which are VASP's.", "check_against_measurements": {"summary": "This method failed its check, against internal photoemission from one group on 12 channels and photoemission from seven groups on silicon. Between channels, a change in the insulator's conduction edge over the channel's valence edge was 0.68 eV off (root mean square), where 0.5 was allowed and predicting no change gives 0.70. A change of insulator was 0.69 eV off for electrons, against 0.64, and 0.87 for holes, against 0.92. Without silica, both were about twice as far off as predicting no change. Against internal photoemission, the conduction edges of insulators other than silica lay 0.5 eV too low on silicon, on average, and 0.5 eV too high on germanium. Barriers for holes were 0.7 eV too high on average, and Al₂O₃'s and HfO₂'s on silicon 0.9 to 2.3 eV too high. Nine of the alloy channels weren't compared, SiGe among them. The channel's gap, which the barrier for electrons subtracts, is unchecked, as are the density, the permittivity and the bonds.", "properties": {}}, "caveats": ["The potential feels no long-range field, and it sets where the ions near the interface end up, and so the interface's dipole. Melting eight pairs again in r²SCAN moved their mean barriers by up to 0.7 eV, and the standard errors leave that out.", "A stack has a gap if r²SCAN gives it over 0.3 eV at its one k-point. The others are averaged in, and the mean is unsound if they are the majority.", "By our own rule, a cell is partly crystallised if its cations' strongest Bragg peak is over half a perfect crystal's. Glassy ones have 0.15 to 0.4 of it, and some lie between.", "The hybrid's gaps of these glasses can miss those of real films by about 2 eV either way. Silica's is 9.9 eV against a measured 8.9 (Afanas'ev and Stesmans, 2000)."], "this_stack": {"electron_barrier_ev": 2.091, "hole_barrier_ev": 3.06, "r2scan_gap_at_one_k_point_ev": 1.206}, "mean_of_all_stacks": {"electron_barrier_ev": 1.971, "hole_barrier_ev": 3.18, "percent_with_a_gap": 90.0}, "partly_crystallised": false, "strongest_bragg_peak_of_the_cations": 0.261, "mean_atom_of_the_channel_faces": {"bonds_to_insulator_anions": 2.0, "bonds_to_insulator_cations": 0.062, "bonds_along_the_face": 0.0, "share_with_under_four_bonds": 0.0}, "largest_force_left_ev_angstrom": 0.131, "quench_ps": 13.8, "structure_from_learned_potential": {"lattice_angstrom": [[11.229, 0.0, 0.0], [0.0, 11.229, 0.0], [0.0, 0.0, 32.494]], "sites_fractional": [["Ge", 0.0183, 0.0112, 0.4296], ["Ge", 0.221, 0.2322, 0.4375], ["Ge", 0.982, 0.4788, 0.429], ["Ge", 0.2631, 0.767, 0.4336], ["Ge", 0.4773, 0.9776, 0.4325], ["Ge", 0.7783, 0.2569, 0.4239], ["Ge", 0.5252, 0.5089, 0.4275], ["Ge", 0.742, 0.7259, 0.4342], ["Ge", 0.3674, 0.125, 0.392], ["Ge", 0.3723, 0.6197, 0.3903], ["Ge", 0.8802, 0.1136, 0.3835], ["Ge", 0.8725, 0.6201, 0.3868], ["Si", 0.131, 0.3749, 0.3895], ["Si", 0.1309, 0.8765, 0.3875], ["Si", 0.6341, 0.3725, 0.3855], ["Si", 0.6291, 0.873, 0.3921], ["Si", 0.2511, 0.0006, 0.346], ["Si", 0.2488, 0.4986, 0.3469], ["Si", 0.7451, 0.9935, 0.3462], ["Si", 0.7493, 0.4987, 0.3439], ["Ge", 0.005, 0.2521, 0.3454], ["Ge", 0.0021, 0.7509, 0.3468], ["Ge", 0.4987, 0.2481, 0.3476], ["Ge", 0.5017, 0.7506, 0.3478], ["Ge", 0.1264, 0.1236, 0.3024], ["Ge", 0.3736, 0.3764, 0.3024], ["Ge", 0.1264, 0.6236, 0.3024], ["Ge", 0.3736, 0.8764, 0.3024], ["Ge", 0.6264, 0.1236, 0.3024], ["Ge", 0.8736, 0.3764, 0.3024], ["Ge", 0.6264, 0.6236, 0.3024], ["Ge", 0.8736, 0.8764, 0.3024], ["Ge", 0.0014, 0.9986, 0.2582], ["Ge", 0.2486, 0.2514, 0.2582], ["Ge", 0.0014, 0.4986, 0.2582], ["Ge", 0.2486, 0.7514, 0.2582], ["Ge", 0.5014, 0.9986, 0.2582], ["Ge", 0.7486, 0.2514, 0.2582], ["Ge", 0.5014, 0.4986, 0.2582], ["Ge", 0.7486, 0.7514, 0.2582], ["Ge", 0.3736, 0.1236, 0.215], ["Ge", 0.3736, 0.6236, 0.215], ["Ge", 0.8736, 0.1236, 0.215], ["Ge", 0.8736, 0.6236, 0.215], ["Si", 0.1264, 0.3764, 0.215], ["Si", 0.1264, 0.8764, 0.215], ["Si", 0.6264, 0.3764, 0.215], ["Si", 0.6264, 0.8764, 0.215], ["Si", 0.2486, 0.9986, 0.1728], ["Si", 0.2486, 0.4986, 0.1728], ["Si", 0.7486, 0.9986, 0.1728], ["Si", 0.7486, 0.4986, 0.1728], ["Ge", 0.0014, 0.2514, 0.1728], ["Ge", 0.0014, 0.7514, 0.1728], ["Ge", 0.5014, 0.2514, 0.1728], ["Ge", 0.5014, 0.7514, 0.1728], ["Ge", 0.1264, 0.1236, 0.1296], ["Ge", 0.3736, 0.3764, 0.1296], ["Ge", 0.1264, 0.6236, 0.1296], ["Ge", 0.3736, 0.8764, 0.1296], ["Ge", 0.6264, 0.1236, 0.1296], ["Ge", 0.8736, 0.3764, 0.1296], ["Ge", 0.6264, 0.6236, 0.1296], ["Ge", 0.8736, 0.8764, 0.1296], ["Ge", 0.0071, 0.9934, 0.0863], ["Ge", 0.2492, 0.252, 0.086], ["Ge", 0.0025, 0.499, 0.0834], ["Ge", 0.2511, 0.7485, 0.0824], ["Ge", 0.4988, 0.0024, 0.0843], ["Ge", 0.7465, 0.2542, 0.0829], ["Ge", 0.5055, 0.4941, 0.0835], ["Ge", 0.7474, 0.7545, 0.0852], ["Ge", 0.3616, 0.1194, 0.0421], ["Ge", 0.3822, 0.6206, 0.0393], ["Ge", 0.8819, 0.1225, 0.0461], ["Ge", 0.867, 0.6213, 0.0423], ["Si", 0.1381, 0.3797, 0.0412], ["Si", 0.1265, 0.8743, 0.0394], ["Si", 0.6207, 0.3707, 0.035], ["Si", 0.6365, 0.8937, 0.042], ["Si", 0.2246, 0.0165, 0.997], ["Si", 0.2841, 0.4703, 0.9976], ["Si", 0.7841, 0.9932, 0.9997], ["Si", 0.7263, 0.5245, 0.9979], ["Ge", 0.027, 0.2297, 0.004], ["Ge", 0.974, 0.7666, 0.9997], ["Ge", 0.4753, 0.2373, 0.9923], ["Ge", 0.5263, 0.7555, 0.0003], ["Hf", 0.0054, 0.359, 0.7042], ["O", 0.8119, 0.018, 0.8739], ["O", 0.9614, 0.2719, 0.9561], ["Hf", 0.6424, 0.9011, 0.7467], ["Hf", 0.5677, 0.4441, 0.5264], ["Hf", 0.3065, 0.2418, 0.645], ["O", 0.7618, 0.0239, 0.7183], ["Hf", 0.7997, 0.1371, 0.6669], ["Ga", 0.6806, 0.0458, 0.8418], ["O", 0.863, 0.1653, 0.5524], ["O", 0.5391, 0.6477, 0.6285], ["Hf", 0.5554, 0.3081, 0.7025], ["O", 0.0996, 0.5159, 0.6924], ["O", 0.0282, 0.4684, 0.8113], ["Hf", 0.1856, 0.8004, 0.8414], ["O", 0.4577, 0.5742, 0.5572], ["Hf", 0.5581, 0.9663, 0.5337], ["O", 0.1571, 0.2504, 0.6804], ["Ga", 0.9853, 0.6427, 0.6797], ["O", 0.2971, 0.9632, 0.9588], ["Hf", 0.8364, 0.5657, 0.53], ["O", 0.6815, 0.4951, 0.8242], ["Ga", 0.8007, 0.0165, 0.5746], ["Hf", 0.4357, 0.5008, 0.6123], ["O", 0.619, 0.4394, 0.5944], ["Hf", 0.2484, 0.3533, 0.5426], ["Ga", 0.358, 0.4821, 0.9202], ["O", 0.1495, 0.0146, 0.7154], ["O", 0.4679, 0.3469, 0.6467], ["O", 0.3768, 0.2235, 0.705], ["O", 0.3312, 0.1292, 0.8851], ["Hf", 0.3043, 0.2537, 0.8454], ["O", 0.9413, 0.3836, 0.646], ["O", 0.0259, 0.092, 0.8841], ["O", 0.7883, 0.6536, 0.7636], ["Ga", 0.8751, 0.8681, 0.5089], ["O", 0.2997, 0.7845, 0.7098], ["O", 0.0192, 0.7343, 0.7248], ["Ga", 0.7634, 0.2512, 0.5165], ["Hf", 0.9714, 0.6112, 0.7766], ["O", 0.103, 0.9301, 0.8013], ["O", 0.5449, 0.9854, 0.8647], ["O", 0.2448, 0.5395, 0.9561], ["O", 0.5562, 0.7257, 0.8596], ["O", 0.4816, 0.4414, 0.4734], ["O", 0.6989, 0.1969, 0.8201], ["Ga", 0.1125, 0.6197, 0.5101], ["O", 0.6417, 0.6402, 0.983], ["O", 0.3716, 0.9888, 0.5454], ["Hf", 0.602, 0.6744, 0.9155], ["O", 0.2156, 0.8387, 0.5697], ["O", 0.9287, 0.9056, 0.563], ["O", 0.7382, 0.9493, 0.5241], ["O", 0.7538, 0.4152, 0.5063], ["Hf", 0.4693, 0.8593, 0.8233], ["O", 0.774, 0.6282, 0.5864], ["O", 0.534, 0.0314, 0.4781], ["Hf", 0.4136, 0.0052, 0.9136], ["O", 0.6219, 0.082, 0.5787], ["Ga", 0.3079, 0.9708, 0.5979], ["O", 0.6588, 0.6018, 0.5227], ["O", 0.124, 0.1146, 0.9836], ["Hf", 0.5953, 0.6956, 0.5719], ["O", 0.4074, 0.887, 0.6327], ["O", 0.0646, 0.6465, 0.6278], ["O", 0.2825, 0.4271, 0.8759], ["O", 0.1178, 0.2688, 0.5705], ["O", 0.1379, 0.6437, 0.8695], ["O", 0.747, 0.1756, 0.4679], ["Ga", 0.3269, 0.8345, 0.5225], ["O", 0.0252, 0.8463, 0.8706], ["O", 0.5749, 0.6776, 0.71], ["O", 0.104, 0.293, 0.7539], ["O", 0.7839, 0.4765, 0.9563], ["O", 0.4179, 0.3474, 0.566], ["O", 0.6092, 0.7747, 0.7897], ["Hf", 0.9562, 0.2717, 0.5943], ["O", 0.4362, 0.1285, 0.6182], ["O", 0.3627, 0.8775, 0.4552], ["O", 0.9929, 0.6849, 0.5417], ["O", 0.279, 0.1662, 0.793], ["O", 0.9976, 0.5382, 0.4798], ["O", 0.7661, 0.0746, 0.9597], ["Hf", 0.9706, 0.9982, 0.8391], ["O", 0.6174, 0.6317, 0.4406], ["O", 0.7689, 0.6741, 0.8914], ["O", 0.9668, 0.1337, 0.6388], ["O", 0.3738, 0.3669, 0.9748], ["Ga", 0.1208, 0.4734, 0.8627], ["O", 0.1282, 0.3007, 0.8495], ["O", 0.4907, 0.1362, 0.9509], ["O", 0.7707, 0.9766, 0.7956], ["O", 0.8974, 0.3509, 0.4401], ["Hf", 0.7842, 0.4738, 0.6246], ["O", 0.6069, 0.8659, 0.5901], ["O", 0.5622, 0.9002, 0.69], ["O", 0.5246, 0.9807, 0.7788], ["O", 0.3148, 0.826, 0.7937], ["Hf", 0.9624, 0.6827, 0.8918], ["O", 0.0505, 0.888, 0.6418], ["Hf", 0.7012, 0.5634, 0.7191], ["Hf", 0.5659, 0.9899, 0.635], ["Ga", 0.0903, 0.0349, 0.6597], ["Ga", 0.186, 0.5413, 0.6456], ["O", 0.2542, 0.2911, 0.4858], ["Hf", 0.5785, 0.2511, 0.5995], ["Hf", 0.8805, 0.1372, 0.9158], ["O", 0.2043, 0.5164, 0.5369], ["O", 0.6481, 0.2324, 0.7479], ["Hf", 0.0523, 0.798, 0.5909], ["O", 0.1172, 0.119, 0.4506], ["Hf", 0.7162, 0.6642, 0.8252], ["O", 0.6111, 0.2675, 0.5379], ["O", 0.458, 0.3225, 0.8256], ["O", 0.8162, 0.7292, 0.4838], ["O", 0.884, 0.2216, 0.7162], ["O", 0.3356, 0.8709, 0.8718], ["Hf", 0.2246, 0.1698, 0.7365], ["O", 0.9958, 0.7149, 0.95], ["O", 0.6825, 0.4205, 0.6774], ["Hf", 0.6094, 0.3479, 0.8017], ["O", 0.91, 0.4726, 0.7383], ["O", 0.8907, 0.432, 0.5713], ["O", 0.9452, 0.1601, 0.8019], ["O", 0.2579, 0.4107, 0.6195], ["O", 0.5187, 0.8082, 0.9474], ["O", 0.764, 0.9959, 0.631], ["O", 0.9873, 0.4971, 0.8982], ["O", 0.1299, 0.6986, 0.7896], ["O", 0.6151, 0.1629, 0.665], ["O", 0.7633, 0.2653, 0.6184], ["O", 0.9758, 0.9236, 0.4707], ["O", 0.4887, 0.7958, 0.5269], ["O", 0.5066, 0.5324, 0.9172], ["O", 0.8666, 0.8805, 0.9873], ["Hf", 0.7957, 0.14, 0.7658], ["Ga", 0.0325, 0.3011, 0.805], ["Hf", 0.441, 0.7501, 0.6751], ["O", 0.3323, 0.6119, 0.6493], ["Hf", 0.1721, 0.8303, 0.7477], ["O", 0.8214, 0.2816, 0.8919], ["O", 0.8995, 0.6771, 0.829], ["O", 0.2195, 0.7362, 0.4878], ["Ga", 0.887, 0.396, 0.9242], ["O", 0.5747, 0.4423, 0.7468], ["O", 0.8268, 0.6025, 0.671], ["O", 0.2191, 0.0802, 0.6269]]}, "structure_after_r2scan": {"lattice_angstrom": [[11.229, 0.0, 0.0], [0.0, 11.229, 0.0], [0.0, 0.0, 32.494]], "sites_fractional": [["Ge", 0.0161, 0.0158, 0.4294], ["Ge", 0.2179, 0.235, 0.4366], ["Ge", 0.9777, 0.4805, 0.429], ["Ge", 0.2602, 0.7728, 0.4322], ["Ge", 0.4745, 0.9818, 0.4312], ["Ge", 0.7753, 0.2624, 0.4243], ["Ge", 0.5209, 0.5153, 0.427], ["Ge", 0.736, 0.7289, 0.4334], ["Ge", 0.3649, 0.128, 0.3916], ["Ge", 0.3691, 0.6232, 0.39], ["Ge", 0.8762, 0.118, 0.3842], ["Ge", 0.8691, 0.6221, 0.3873], ["Si", 0.1285, 0.3783, 0.3899], ["Si", 0.1264, 0.8803, 0.3874], ["Si", 0.6312, 0.3773, 0.3865], ["Si", 0.627, 0.8769, 0.392], ["Si", 0.2507, 0.0012, 0.3455], ["Si", 0.248, 0.499, 0.3463], ["Si", 0.7459, 0.9953, 0.3457], ["Si", 0.7487, 0.4991, 0.3438], ["Ge", 0.0045, 0.253, 0.3454], ["Ge", 0.0011, 0.7508, 0.3464], ["Ge", 0.4994, 0.2499, 0.3472], ["Ge", 0.5019, 0.7521, 0.3474], ["Ge", 0.1264, 0.1236, 0.3024], ["Ge", 0.3736, 0.3764, 0.3024], ["Ge", 0.1264, 0.6236, 0.3024], ["Ge", 0.3736, 0.8764, 0.3024], ["Ge", 0.6264, 0.1236, 0.3024], ["Ge", 0.8736, 0.3764, 0.3024], ["Ge", 0.6264, 0.6236, 0.3024], ["Ge", 0.8736, 0.8764, 0.3024], ["Ge", 0.0014, 0.9986, 0.2582], ["Ge", 0.2486, 0.2514, 0.2582], ["Ge", 0.0014, 0.4986, 0.2582], ["Ge", 0.2486, 0.7514, 0.2582], ["Ge", 0.5014, 0.9986, 0.2582], ["Ge", 0.7486, 0.2514, 0.2582], ["Ge", 0.5014, 0.4986, 0.2582], ["Ge", 0.7486, 0.7514, 0.2582], ["Ge", 0.3736, 0.1236, 0.215], ["Ge", 0.3736, 0.6236, 0.215], ["Ge", 0.8736, 0.1236, 0.215], ["Ge", 0.8736, 0.6236, 0.215], ["Si", 0.1264, 0.3764, 0.215], ["Si", 0.1264, 0.8764, 0.215], ["Si", 0.6264, 0.3764, 0.215], ["Si", 0.6264, 0.8764, 0.215], ["Si", 0.2486, 0.9986, 0.1728], ["Si", 0.2486, 0.4986, 0.1728], ["Si", 0.7486, 0.9986, 0.1728], ["Si", 0.7486, 0.4986, 0.1728], ["Ge", 0.0014, 0.2514, 0.1728], ["Ge", 0.0014, 0.7514, 0.1728], ["Ge", 0.5014, 0.2514, 0.1728], ["Ge", 0.5014, 0.7514, 0.1728], ["Ge", 0.1264, 0.1236, 0.1296], ["Ge", 0.3736, 0.3764, 0.1296], ["Ge", 0.1264, 0.6236, 0.1296], ["Ge", 0.3736, 0.8764, 0.1296], ["Ge", 0.6264, 0.1236, 0.1296], ["Ge", 0.8736, 0.3764, 0.1296], ["Ge", 0.6264, 0.6236, 0.1296], ["Ge", 0.8736, 0.8764, 0.1296], ["Ge", 0.0058, 0.9941, 0.0865], ["Ge", 0.2485, 0.252, 0.0865], ["Ge", 0.0006, 0.4998, 0.0845], ["Ge", 0.2499, 0.7487, 0.0833], ["Ge", 0.498, 0.0024, 0.0852], ["Ge", 0.7453, 0.255, 0.0839], ["Ge", 0.5039, 0.4945, 0.0839], ["Ge", 0.7473, 0.754, 0.0857], ["Ge", 0.3606, 0.1182, 0.0428], ["Ge", 0.3778, 0.6197, 0.0398], ["Ge", 0.8783, 0.1234, 0.0466], ["Ge", 0.8659, 0.6204, 0.0426], ["Si", 0.1325, 0.3787, 0.0421], ["Si", 0.1249, 0.8728, 0.0397], ["Si", 0.6185, 0.3693, 0.0357], ["Si", 0.633, 0.8914, 0.0427], ["Si", 0.2217, 0.0174, 0.9986], ["Si", 0.2778, 0.4696, 0.9993], ["Si", 0.7805, 0.9912, 0.0016], ["Si", 0.7228, 0.5231, 0.9996], ["Ge", 0.0228, 0.23, 0.0047], ["Ge", 0.9722, 0.7657, 0.0006], ["Ge", 0.4703, 0.2393, 0.9936], ["Ge", 0.5235, 0.7503, 0.0027], ["Hf", 0.9966, 0.3637, 0.7032], ["O", 0.801, 0.0239, 0.873], ["O", 0.9565, 0.2702, 0.9565], ["Hf", 0.6246, 0.9017, 0.7446], ["Hf", 0.5593, 0.4598, 0.5261], ["Hf", 0.2954, 0.254, 0.6444], ["O", 0.743, 0.0331, 0.7173], ["Hf", 0.7867, 0.1465, 0.6662], ["Ga", 0.669, 0.0529, 0.841], ["O", 0.8509, 0.1767, 0.5527], ["O", 0.5306, 0.6585, 0.631], ["Hf", 0.5422, 0.3211, 0.7016], ["O", 0.0911, 0.523, 0.6914], ["O", 0.0156, 0.4723, 0.812], ["Hf", 0.1738, 0.8037, 0.842], ["O", 0.4502, 0.5898, 0.558], ["Hf", 0.546, 0.9784, 0.5328], ["O", 0.1449, 0.2554, 0.6796], ["Ga", 0.9734, 0.6466, 0.6806], ["O", 0.2926, 0.9681, 0.9594], ["Hf", 0.8277, 0.5777, 0.5301], ["O", 0.6649, 0.4992, 0.8263], ["Ga", 0.788, 0.027, 0.5736], ["Hf", 0.4234, 0.5147, 0.6122], ["O", 0.6084, 0.4535, 0.5941], ["Hf", 0.2402, 0.3613, 0.541], ["Ga", 0.3449, 0.4838, 0.9207], ["O", 0.1395, 0.0223, 0.715], ["O", 0.4558, 0.3609, 0.6461], ["O", 0.365, 0.2367, 0.7046], ["O", 0.3207, 0.1398, 0.886], ["Hf", 0.2908, 0.2587, 0.8446], ["O", 0.9295, 0.3953, 0.6458], ["O", 0.0165, 0.0933, 0.8844], ["O", 0.7732, 0.6483, 0.7649], ["Ga", 0.8642, 0.8799, 0.5078], ["O", 0.2894, 0.7933, 0.7106], ["O", 0.0066, 0.74, 0.7253], ["Ga", 0.7541, 0.2651, 0.5159], ["Hf", 0.9589, 0.6145, 0.7771], ["O", 0.093, 0.9352, 0.8012], ["O", 0.5338, 0.9912, 0.8641], ["O", 0.2344, 0.5368, 0.9579], ["O", 0.5401, 0.7254, 0.8615], ["O", 0.4737, 0.4516, 0.4734], ["O", 0.6812, 0.2049, 0.8195], ["Ga", 0.105, 0.6284, 0.5089], ["O", 0.6364, 0.6363, 0.9849], ["O", 0.3587, 0.9992, 0.5442], ["Hf", 0.5893, 0.6726, 0.9165], ["O", 0.2036, 0.8463, 0.5677], ["O", 0.9154, 0.9138, 0.5625], ["O", 0.7257, 0.9573, 0.5236], ["O", 0.7442, 0.4296, 0.5052], ["Hf", 0.4576, 0.8621, 0.8236], ["O", 0.766, 0.6403, 0.5876], ["O", 0.525, 0.0405, 0.4771], ["Hf", 0.4029, 0.0138, 0.9129], ["O", 0.6093, 0.0956, 0.5775], ["Ga", 0.2889, 0.9783, 0.5955], ["O", 0.6515, 0.6174, 0.5238], ["O", 0.1214, 0.1159, 0.9857], ["Hf", 0.5867, 0.7082, 0.5736], ["O", 0.3897, 0.9, 0.6313], ["O", 0.0497, 0.6586, 0.6282], ["O", 0.2692, 0.4312, 0.8762], ["O", 0.1071, 0.2826, 0.57], ["O", 0.1259, 0.647, 0.87], ["O", 0.7406, 0.1833, 0.4686], ["Ga", 0.3182, 0.8441, 0.5206], ["O", 0.0112, 0.8495, 0.8701], ["O", 0.5703, 0.7152, 0.7135], ["O", 0.0936, 0.2979, 0.7537], ["O", 0.7799, 0.4771, 0.9577], ["O", 0.4082, 0.3628, 0.5654], ["O", 0.6044, 0.7846, 0.7931], ["Hf", 0.9451, 0.2834, 0.5936], ["O", 0.4256, 0.1447, 0.6176], ["O", 0.3597, 0.8821, 0.4541], ["O", 0.9861, 0.6917, 0.5414], ["O", 0.264, 0.1682, 0.793], ["O", 0.9913, 0.5447, 0.4793], ["O", 0.7624, 0.0699, 0.9609], ["Hf", 0.9605, 0.0039, 0.8387], ["O", 0.6106, 0.6381, 0.4419], ["O", 0.7573, 0.6778, 0.8928], ["O", 0.9554, 0.1464, 0.6387], ["O", 0.367, 0.3661, 0.9778], ["Ga", 0.108, 0.4766, 0.8629], ["O", 0.1149, 0.3037, 0.849], ["O", 0.4839, 0.1429, 0.951], ["O", 0.7505, 0.9853, 0.7941], ["O", 0.8973, 0.351, 0.4417], ["Hf", 0.7724, 0.4852, 0.6249], ["O", 0.592, 0.879, 0.5906], ["O", 0.54, 0.9212, 0.6884], ["O", 0.5023, 0.9767, 0.7762], ["O", 0.3024, 0.8236, 0.795], ["Hf", 0.9497, 0.686, 0.8921], ["O", 0.0454, 0.9032, 0.6395], ["Hf", 0.6813, 0.5802, 0.7183], ["Hf", 0.5492, 0.0061, 0.634], ["Ga", 0.0812, 0.0493, 0.6592], ["Ga", 0.1738, 0.5546, 0.6444], ["O", 0.2499, 0.2954, 0.4852], ["Hf", 0.5686, 0.2655, 0.5986], ["Hf", 0.8708, 0.1376, 0.9162], ["O", 0.198, 0.5249, 0.5355], ["O", 0.6374, 0.2486, 0.7473], ["Hf", 0.0404, 0.8077, 0.5901], ["O", 0.1136, 0.1238, 0.4508], ["Hf", 0.7036, 0.6674, 0.8269], ["O", 0.6027, 0.2836, 0.5374], ["O", 0.4408, 0.3308, 0.8233], ["O", 0.8099, 0.7384, 0.4831], ["O", 0.871, 0.2297, 0.7158], ["O", 0.3238, 0.8799, 0.8722], ["Hf", 0.2153, 0.1764, 0.7361], ["O", 0.9879, 0.7175, 0.95], ["O", 0.6658, 0.4367, 0.6768], ["Hf", 0.5934, 0.3573, 0.8007], ["O", 0.9083, 0.4777, 0.7382], ["O", 0.8779, 0.4418, 0.5709], ["O", 0.9301, 0.1651, 0.8016], ["O", 0.2475, 0.4234, 0.6195], ["O", 0.5099, 0.8018, 0.9503], ["O", 0.7507, 0.0082, 0.6298], ["O", 0.9765, 0.4997, 0.8989], ["O", 0.116, 0.703, 0.7904], ["O", 0.6034, 0.1779, 0.6647], ["O", 0.7517, 0.2787, 0.6187], ["O", 0.9718, 0.9319, 0.4715], ["O", 0.4794, 0.8073, 0.5272], ["O", 0.4947, 0.5299, 0.92], ["O", 0.8646, 0.8798, 0.9902], ["Hf", 0.7793, 0.1477, 0.7647], ["Ga", 0.0195, 0.3054, 0.8042], ["Hf", 0.4267, 0.769, 0.674], ["O", 0.3184, 0.6294, 0.6473], ["Hf", 0.1594, 0.8345, 0.7486], ["O", 0.8099, 0.2823, 0.8937], ["O", 0.8864, 0.68, 0.8296], ["O", 0.2139, 0.7425, 0.4862], ["Ga", 0.8805, 0.3953, 0.9252], ["O", 0.5584, 0.458, 0.746], ["O", 0.8135, 0.6128, 0.6724], ["O", 0.2094, 0.0922, 0.6257]]}, "definitions": "The barrier for holes is the channel's valence edge less the insulator's, and that for electrons is the insulator's conduction edge less the channel's. By our own rule, the glass's valence edge passes over one filled level for every 20 anions, which in oxides usually puts it 0.2 to 0.7 eV under the highest, and with nitrogen can put it further. Its conduction edge passes over up to as many empty levels that are spread over fewer than ten atoms.", "run_times": ["r²SCAN and HSE06 on the channel's crystal in our DFT code (8 atoms): 227 s on 16 vCPUs (AMD EPYC).", "melt, quench and vibrations of the glass with PET-MAD, 6 runs (114 atoms): 1,248 to 3,515 s each on 4 vCPUs (AMD EPYC, Intel Xeon).", "r²SCAN relaxation of the glass in our DFT code, 6 runs (114 atoms): 141 to 385 s each on 16 vCPUs (AMD EPYC).", "levels of the glass in our DFT code, once with HSE06 and twice with dielectric-dependent PBE0, 6 runs (114 atoms): 635 to 1,113 s each on 16 vCPUs (AMD EPYC, Intel Xeon).", "melt and quench of the insulator on the channel with PET-MAD, 10 runs (235 atoms): 595 to 1,484 s each on 16 vCPUs (AMD EPYC, Intel Xeon).", "r²SCAN relaxation of the stack in our DFT code, 10 runs (235 atoms): 213 to 1,477 s each on 16 vCPUs (AMD EPYC, Intel Xeon)."]}